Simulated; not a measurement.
{"formula": "NaGd(SO4)2", "space_group": "P2_1/m", "property": "band gap and magnetic moments under pressure", "method": {"name": "r²SCAN, from cells of slightly less and more volume with the shape and atoms relaxed, at 0 K", "program": "dft", "known_error": "In our tests of r²SCAN on nine mostly stiff crystals without moments, the gap's dE/d ln V was on average 1.0 eV from the measured one and its dE/dP 7 meV per GPa, though a soft crystal's error per GPa can be many times that, and those tests say nothing of a magnet's slopes."}, "notes": ["The remaining notes are on the crystal's structure and ground state.", "The gap in r²SCAN is typically 20 to 30% too narrow, by our tests.", "r²SCAN can choose the wrong magnetic order, or give one to a crystal that really has none."], "caution": "Some of these results are doubtful; see the notes after them.", "values": {"gap_slope_with_pressure_meV_per_GPa": 20.6, "gap_slope_with_log_volume_eV": -0.83, "least_direct_gap_slope_with_log_volume_eV": -0.81, "log_moment_slope_with_log_volume": 0.0, "hydrostatic_bulk_modulus_GPa": 40.4}, "structure": {"cell": {"a": 4.707, "b": 6.968, "c": 9.531, "beta": 97.14}, "sites": [["Na", "2e", 0.1418, 0.25, 0.343], ["Gd", "2e", 0.1536, 0.25, 0.8174], ["S", "2e", 0.6419, 0.25, 0.0725], ["S", "2e", 0.6677, 0.25, 0.5824], ["O", "2e", 0.3276, 0.25, 0.0696], ["O", "2e", 0.3645, 0.25, 0.6115], ["O", "2e", 0.6762, 0.25, 0.431], ["O", "2e", 0.6957, 0.25, 0.9204], ["O", "4f", 0.1814, 0.5814, 0.3458], ["O", "4f", 0.2286, 0.579, 0.8556]], "relaxed_in": "r²SCAN", "starting_structure": "a guess, made by putting other elements into another crystal's structure, and relaxing or resizing it with learned potentials"}, "ground_state": {"method": "r²SCAN", "program": "dft", "energy_above_hull_meV_per_atom": 0, "band_gap_eV": 4.38, "magnetic_order": "ferromagnetic", "kind_of_order_is_decided_in_this_method": false}, "notes_on_the_results": {"notes": ["With 2% less and more volume (steps of 0.02 in ln V), and the shape and atoms relaxed, in the same magnetic order, the pressure changes by +0.89 and −0.73 GPa, which is a bulk modulus of 40.4 GPa. Each 1% of volume changes a by 0.25%, b by 0.17% and c by 0.60%, and the angles too.", "The r²SCAN gap changes by +19 meV when squeezed and by −14 meV when stretched, so dE/d ln V is −0.83 eV and dE/dP is 20.6 meV per GPa.", "The least direct gap changes by +19 meV when squeezed and by −14 meV when stretched, so its dE/d ln V is −0.81 eV and its dE/dP is 20.2 meV per GPa.", "The integral of the spin density's size, which is 0.59 μB per atom, changes by 0.00% when squeezed and by 0.00% when stretched, so d ln m/d ln V is 0.00. The net moment doesn't change.", "A slope of under 1 eV in the volume is within the method's error, so even its sign is unsure.", "The remaining notes are on the crystal's structure and ground state.", "The magnetic order is undecided, since the lowest states are too close to rank with confidence."]}, "run_times": {"this_property": ["r²SCAN relaxation in a fixed cell, 9 runs (24 atoms, 126 k-points, spin-polarised): from 47 s (3 steps) to 94 s (7 steps) on 16 vCPUs (Intel Xeon), summing to 11 min.", "r²SCAN single point with band energies, 3 runs (24 atoms, 126 k-points, bands at 49 k-points, spin-polarised): 31 to 59 s each on 16 vCPUs (Intel Xeon), summing to 2.2 min.", "Together these used 3.4 vCPU-hours."]}}